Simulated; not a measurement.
{"formula": "La2Ni4GaSi3", "space_group": "P-4m2", "property": "relaxed structure and formation energy", "method": {"name": "r²SCAN", "program": "dft", "known_error": "On alloys and other crystals with few anions or none in our tests, it missed measured formation enthalpies by 0.05 eV per atom and volumes by 1.5% on average. Its competing phases and elements may have used any of our builds. Put on one zero, their energies agreed within 0.13 meV per atom in nine of ten, but about one magnetic run in fifty ended in another state."}, "notes": ["A learned potential took the relaxation's first steps, and DFT finished it. No distortion of lower symmetry was looked for, except any that an order of spins or orbitals brings, so the crystal may be unstable against one.", "The hull is built from a list of measured and predicted phases of these elements, in the same method. Most of those were relaxed by a learned potential and then loosely by DFT, which in a few left the potential's cell as it was.", "In our tests the cohesive energies of 22 transition metals missed by 0.4 eV per atom on average, and a compound carries its elements' errors in proportion.", "The states at the Fermi level are averaged over about 0.1 eV.", "A label such as Ni1 counts that element's sites, in the structure's order.", "Our list of phases has no other structure of this formula, so none was compared."], "structure": {"cell": {"a": 4.112, "c": 9.68}, "sites": [["La", "2g", 0, 0.5, 0.248], ["Ni", "1a", 0, 0, 0], ["Ni", "1b", 0.5, 0.5, 0], ["Ni", "2g", 0, 0.5, 0.6311], ["Ga", "1c", 0.5, 0.5, 0.5], ["Si", "1d", 0, 0, 0.5], ["Si", "2g", 0, 0.5, 0.8796]], "relaxed_in": "r²SCAN", "before_relaxation": {"source": "a calculated one from the Alexandria database", "space_group": "P-4m2", "cell": {"a": 4.129, "c": 9.722}, "sites": [["La", "2g", 0, 0.5, 0.2478], ["Ni", "1a", 0, 0, 0], ["Ni", "1b", 0.5, 0.5, 0], ["Ni", "2g", 0, 0.5, 0.6331], ["Ga", "1c", 0.5, 0.5, 0.5], ["Si", "1d", 0, 0, 0.5], ["Si", "2g", 0, 0.5, 0.8792]]}}, "values": {"formation_energy_eV_per_atom": -0.732, "energy_above_hull_meV_per_atom": 14, "cohesive_energy_eV_per_atom": 5.06, "band_gap_eV": 0.0, "states_at_fermi_level_per_eV_per_atom": 0.68, "unenhanced_sommerfeld_coefficient_mJ_per_K2_per_mol_of_atoms": 1.6, "density_g_per_cm3": 6.76, "volume_Å3_per_atom": 16.36, "magnetic_order": "none", "dimensions_of_bonding": 3, "is_polar": false, "nearest_neighbours_Å": {"Ni–Si": 2.36, "Ni–Ga": 2.42, "La–Ni": 3.13}, "neighbours": {"La": "8 Ni (4 at 3.13 and 4 at 3.16 Å), 6 Si (4 at 3.16 and 2 at 3.19 Å) and 2 Ga at 3.19 Å [1 more Si at 3.57 Å]", "Ni1 and Ni2": "4 Si at 2.36 Å, 4 Ni at 2.91 Å and 4 La at 3.16 Å", "Ni3": "3 Si (1 at 2.41 and 2 at 2.42 Å), 2 Ga at 2.42 Å and 4 La at 3.13 Å", "Ga": "4 Ni at 2.42 Å, 4 Si at 2.91 Å and 4 La at 3.19 Å", "Si1": "4 Ni at 2.42 Å, 4 Ga at 2.91 Å and 4 La at 3.19 Å [distorted cuboctahedron]", "Si2": "5 Ni (4 at 2.36 and 1 at 2.41 Å) and 4 La at 3.16 Å [1 more La at 3.57 Å]"}, "shortest_distances_of_other_pairs_Å": {"Si–Si": 3.73}, "lowest_mixture_of_other_formulas": [{"formula": "LaNi5Si3", "space_group": "Cmcm", "share_of_atoms": 0.36, "formation_energy_eV_per_atom": -0.698, "structure_is_from": "Alexandria"}, {"formula": "LaNi2Si2", "space_group": "I4/mmm", "share_of_atoms": 0.35, "formation_energy_eV_per_atom": -0.778, "structure_is_from": "the Materials Project"}, {"formula": "LaGa2", "space_group": "P6/mmm", "share_of_atoms": 0.15, "formation_energy_eV_per_atom": -0.819, "structure_is_from": "the Materials Project"}, {"formula": "La2Ni3Si2", "space_group": "P2_1/c", "share_of_atoms": 0.14, "formation_energy_eV_per_atom": -0.709}], "energy_above_that_mixture_meV_per_atom": 14}, "notes_on_the_results": {"notes": ["The formation energy is relative to double hcp La, ferromagnetic fcc Ni, α-Ga and diamond Si.", "The relaxed crystal is itself among the listed phases, one from Alexandria.", "No lower state came from starting with parallel or opposed spins. The first, coarse run had moments, which died in the relaxation."]}, "run_times": {"relaxation_and_ground_state": ["The learned potential PET-OMat, first guess at the structure, which DFT may not use (10 atoms): 10 s on 4 vCPUs (Intel Xeon).", "r²SCAN single point, 19 runs: from 6 s (10 atoms, 216 k-points, light settings) to 95 s (20 atoms, 128 k-points, spin-polarised, light settings) on 4 vCPUs, summing to 9.4 min.", "r²SCAN relaxation (10 atoms, 256 k-points, spin-polarised, 4 steps): 31 s on 4 vCPUs (AMD EPYC 9R45).", "r²SCAN relaxation (10 atoms, 256 k-points, spin-polarised, 5 steps): 12 s on 16 vCPUs (AMD EPYC).", "r²SCAN single point with band energies (10 atoms, 256 k-points, bands at 148 k-points): 34 s on 4 vCPUs (Intel Xeon 6975P-C).", "Together these used 46 vCPU-minutes."]}}